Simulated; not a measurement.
{"formula": "La3PS2", "space_group": "Immm", "property": "optical response and colour of a metal", "method": {"name": "r²SCAN+rVV10", "program": "dft", "known_error": "In our tests on 21 metals, its reflectance near 633 nm missed the measured one by 4 percentage points in the median, but by 19 to 28 in copper, TiN and AuAl₂, and in an earlier test by 38 in VN."}, "notes": ["The spectrum is that of independent particles, without local fields or spin–orbit coupling. The free electrons' damping isn't calculated, but taken as 0.1 eV. The transitions between bands are smeared by 0.1 eV, and their lifetimes, which would smooth peaks and dips, are left out.", "A reflectance is a flat surface's at normal incidence, and the colour is that of its mirror reflection in daylight. They and ε are means over polarisations. The film is free-standing and has that mean ε, and the sunlight is AM1.5G. The sphere is far smaller than the wavelength, and a value for a range is a mean over photon energy. The dip is the lowest clear local minimum from 390 to 750 nm, and its place is only rough.", "r²SCAN+rVV10 misplaces the f levels of La, so the transitions from or to them are unreliable.", "The lowest plasmon is taken as the first energy at which ε₁ rises through zero with an ε₂ under 2, or under 5 if that zero is sharp. The strongest peak of energy loss can lie far higher."], "values": {"unscreened_plasma_energy_of_free_electrons_eV": 4.83, "least_unscreened_plasma_energy_over_polarisations_eV": 4.61, "polarisation_of_plasmon_and_onset": "none, as they are those of the mean ε", "lowest_plasmon_eV": 1.8, "interband_onset_eV": null, "width_of_clear_window_above_plasmon_eV": 0.2, "reflectance_percent": {"450 nm": 23, "550 nm": 13, "633 nm": 6, "650 nm": 6}, "permittivity_at_633_nm": {"ε1": 1.5, "ε2": 1.3}, "dip_in_reflectance": {"wavelength_nm": 640, "reflectance_percent": 6}, "interband_ε2": {"0.5 eV": 7.5, "0.75 eV": 1.7, "1 eV": 0.73, "1.25 eV": 0.6, "1.5 eV": 0.54, "2 eV": 1.0, "3 eV": 4.3, "5 eV": 5.3}, "colour_CIELAB": {"L*": 42, "a*": -8, "b*": -21, "C*": 22}, "sunlight_absorbed_by_an_opaque_piece_percent": 49, "daylight_through_a_10_nm_film_percent": 80, "width_of_hyperbolic_range_eV": 0.0, "absorption_of_a_small_sphere_in_water_um2_per_um3": {"400 to 700 nm": 12, "700 to 1350 nm": 32}, "mean_interband_ε2_from_800_to_2500_nm": 1.5}, "structure": {"cell": {"a": 4.194, "b": 5.924, "c": 12.578}, "sites": [["La", "2a", 0, 0, 0], ["La", "4i", 0, 0, 0.3362], ["P", "2d", 0.5, 0, 0.5], ["S", "4j", 0.5, 0, 0.1667]], "relaxed_in": "r²SCAN+rVV10", "starting_structure": "a calculated one from the Alexandria database"}, "ground_state": {"method": "r²SCAN+rVV10", "program": "dft", "energy_above_hull_meV_per_atom": 0, "magnetic_order": "none"}, "notes_on_the_results": {"notes": ["The free electrons' plasma energy is 4.83 eV (4.8 along a, 5.1 along b and 4.6 along c). With the transitions between bands, the lowest plasmon lies at 1.80 eV, where the mean ε₁ rises through zero and ε₂, with the free electrons' part, is 1.1. By axis, the lowest plasmons are: 1.80 eV along a, 1.80 eV along b and 1.81 eV along c.", "Up to 8 eV, the mean ε₂ of the transitions between bands has local peaks of 4.7 at 2.8 eV, 6.9 at 4.4 eV and 8.3 at 6.1 eV. It is already over 1 at 0.3 eV, the lowest energy that is looked at, so no onset is given. But it falls under 1 higher up. Counting only energies below 5 eV, it stays there longest from 0.88 eV, and that stretch ends at 2.00 eV. It stays under 1 from the plasmon up to 2.00 eV, which is a clear window of 0.20 eV.", "Between 0.5 and 5 eV, a small sphere of it in water absorbs with its most prominent peak at 1.54 eV, where its cross-section for each volume is 140 μm² per μm³ and ε is −3.5 + 1.1i. The sphere's plasmon needs ε₁ near −3.5 and a small ε₂.", "From 6.86 eV to 7.15 eV, ε₁ is negative for one polarisation and positive for another, and that is the widest of several such stretches. But to count as hyperbolic it has to be larger in size than ε₂ in both, and no such range is 0.05 eV wide. Within that stretch it comes nearest at 7.00 eV, where ε is −0.20 + 6.9i along a, 1.0 + 7.9i along b and −0.70 + 7.0i along c."]}, "run_times": {"this_property": ["r²SCAN+rVV10 single point with independent-particle optics (6 atoms, 432 k-points, 80 empty bands): 38 min on 4 vCPUs (AMD EPYC)."]}}